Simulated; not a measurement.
{"formula": "CaMn5O7", "space_group": "P2_1/m", "property": "orbital make-up of the electronic states", "method": {"name": "r²SCAN+U (U = 1.7 eV on Mn), with Löwdin's projections of the states", "program": "our DFT code", "known_error": "In our tests on eleven compounds of Cr to Ni, VASP's U, which acts on other orbitals than our DFT code's, gave the d states 1 to 9 points more of the valence edge, in one made the lowest empty state another band's, and moved the d states' centre up by up to 0.4 eV and the anion's p down by up to 0.6 in the five where those were compared, while another choice of orbitals often changes a share by 10 to 60% of itself."}, "notes": ["Our DFT code projects the states on free atoms' orbitals, made orthogonal by Löwdin's method, and our own script averages over energy, so counts and shares are approximate.", "A shell's centre is the mean energy of the middle 80% of its filled states, over all its element's atoms, and its marks are the means around their 10% and 90% points. Its count includes its share of the bonds, so a formally empty shell has one too.", "What a shell has below the lowest energy that is counted, as in the 2s bands of N, O and F, is left out, so its count can be short.", "Energies are from the valence-band top, and states are counted down to −12 eV. A shell may have gaps between its marks, so its centre is a mean and needn't be a level. Weight in a distant band can pull a mark far out, and the centre too.", "The U lowers the filled states of the shell that it acts on and raises the empty ones, so these figures depend on its size.", "The shares of the highest filled and the lowest empty state are means over any states that are degenerate with them. Those within 0.3 eV can differ, since a flatter band nearby can outweigh that state.", "The rest of the states lies in shells that aren't named, such as most elements' outer s, or in no orbital, as between the atoms. Most metals' empty p shells aren't projected on, so their neighbours' counts and shares take in part of that weight.", "The empty d shell of Ca is projected on for the shares, and not for the counts.", "The d shell of Ca is wide enough to take in part of the neighbours' states, so its weight in the filled states can be too high.", "The remaining notes are on the crystal's structure and ground state.", "In our tests on oxides, the gap in r²SCAN with a U missed measured ones by 0.5 eV on average, and was about as often too wide as too narrow.", "r²SCAN+U can choose the wrong magnetic order, or give one to a crystal that really has none.", "With a U, an order of the d orbitals can distort a crystal far more than it really does."], "caution": "The crystal's structure or ground state is in some doubt; see the notes after the results.", "values": {"filled_shells": {"Mn 3d": {"electrons_per_atom": 5.1, "centre_eV": -3.47, "lower_mark_eV": -6.0, "upper_mark_eV": -0.9}, "O 2p": {"electrons_per_atom": 5.2, "centre_eV": -3.94, "lower_mark_eV": -6.2, "upper_mark_eV": -1.4}}, "shares_within_0.3_eV_of_the_valence_band_top_percent": {"Mn 3d": 48, "O 2p": 48, "Ca 3d": 1, "the rest": 3}, "shares_within_0.3_eV_of_the_conduction_band_bottom_percent": {"Mn 3d": 51, "O 2p": 40, "Ca 3d": 1, "the rest": 8}, "shares_of_the_highest_filled_state_percent": {"O 2p": 49, "Mn 3d": 48, "the rest": 3}, "shares_of_the_lowest_empty_state_percent": {"Mn 3d": 53, "O 2p": 37, "Ca 3d": 1, "the rest": 9}}, "structure": {"cell": {"a": 3.123, "b": 18.165, "c": 5.278, "beta": 103.2}, "sites": [["Ca", "2e", 0.1389, 0.25, 0.4112], ["Mn", "2a", 0, 0, 0], ["Mn", "4f", 0.3111, 0.5739, 0.5494], ["Mn", "4f", 0.4037, 0.1543, 0.9236], ["O", "2e", 0.5106, 0.25, 0.1007], ["O", "4f", 0.0156, 0.1031, 0.1907], ["O", "4f", 0.2184, 0.6633, 0.3629], ["O", "4f", 0.3851, 0.0275, 0.709]], "relaxed_in": "r²SCAN+U (U = 1.7 eV on Mn)", "starting_structure": "a calculated one from the Materials Project"}, "ground_state": {"method": "r²SCAN+U", "program": "our DFT code", "energy_above_hull_meV_per_atom": 36, "magnetic_order": "antiferromagnetic"}, "notes_on_the_results": {"notes": ["The remaining notes are on the crystal's structure and ground state.", "The electrons with a U may settle in several states, and this is the lowest that a search found in this cell.", "The search for its ground state included starts in which octahedra of Mn had been given a Jahn–Teller distortion, and the lowest state came from those. Other distortions weren't searched for, so the crystal may be unstable against one.", "Its competing phases had fewer starts in their searches, so one with Mn may have a lower state too, which would raise the energy above the hull."]}, "run_times": {"this_property": ["Our DFT code, r²SCAN+U single point with density of states, 2 runs (52 atoms, 90 k-points, 297-point k-mesh for the density of states, spin-polarised): 5.4 to 7.4 min each on 16 vCPUs (Intel Xeon).", "Of these, the runs added for the analysis of the shells (methods run: r²SCAN+U) used 86 vCPU-minutes.", "A calculation may also rest on runs that weren't added for it."]}}